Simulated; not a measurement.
{"formula": "Zn4TeSe2S", "space_group": "I-42m", "property": "vacancy", "of": {"defect": "Zn vacancy", "charge": 0}, "method": {"name": "r²SCAN supercell, relaxed in a fixed cell", "program": "dft", "known_error": "In 25 pure metals the vacancy's energy was 0.3 eV from the measured one on average and up to 1.1 eV off, and five vacancies other than O's in compounds with a gap were 0.2 to 1.1 eV too low; no alloy or metallic compound was checked, and of magnetic compounds only two oxides, whose O vacancies were 0.3 and 0.9 eV too high."}, "notes": ["It is in a supercell of 64 atoms that repeats every 11.4 Å.", "In the compound the chemical potential of Zn is at most its element's, and wherever it is lower, the vacancy costs less by as much.", "Only the neutral defect was calculated, though in a crystal with a gap a charged one may cost less.", "The values leave out spin–orbit coupling.", "The remaining notes are on the crystal's structure and ground state.", "The gap in r²SCAN is typically 20 to 30% too narrow, by our tests.", "With spin–orbit coupling a gap in r²SCAN is usually too narrow, so it needn't be nearer the real one than the gap without."], "caution": "Some of these results are doubtful; see the notes after them.", "structure": {"cell": {"a": 5.711, "c": 11.396}, "sites": [["Zn", "8i", 0.2302, 0.2302, 0.3737], ["Te", "2a", 0, 0, 0], ["Se", "4d", 0, 0.5, 0.25], ["S", "2b", 0, 0, 0.5]], "relaxed_in": "r²SCAN", "starting_structure": "a calculated one from the Alexandria database"}, "values": {"formation_energy_with_its_atom_put_in_its_element_eV": 3.35, "element_as": "hcp Zn (space group P6_3/mmc)", "change_of_net_moment_muB": 0.0}, "ground_state": {"method": "r²SCAN", "program": "dft", "energy_above_hull_meV_per_atom": 22, "magnetic_order": "none"}, "notes_on_the_results": {"notes": ["With no atom moved, it would take 3.69 eV in a run without spin, and perhaps far less with spin.", "Relaxing moves the nearest atoms: 1 S by 0.01 Å inwards; 2 Se by 0.05 to 0.52 Å inwards; 1 Te by 0.47 Å inwards. The only distance that shortens by 0.4 Å or more, to under 3.6 Å, is Se–Te, from 4.03 to 2.63 Å.", "The crystal's gap in r²SCAN is 1.88 eV, and the vacancy leaves 2.0 empty states in it, about 1.4 eV above the valence band.", "A learned potential (PET-OMat) gave DFT its first guess, and found no other low minimum by pushing the atoms around this vacancy. Four further starting structures for DFT had a new bond between two of the vacancy's anions. One of those gave the lowest form. Also relaxed: the same site from its first guess, 0.05 eV higher (its largest move is Te's 0.19 Å); the same site from a starting structure with bonded anions, 0.39 eV higher (its largest move is Te's 0.85 Å and its shortest new contact is S–Te at 2.50 Å); the same site from a starting structure with bonded anions, 0.70 eV higher (its largest move is Se's 0.81 Å and its shortest new contact is Se–Se at 2.44 Å); the same site from a starting structure with bonded anions, 1.08 eV higher."]}, "run_times": {"this_property": ["The learned potential PET-OMat, relaxations of a supercell with a vacancy (63 atoms, 1 defect position): 40 s on 16 vCPUs (AMD EPYC).", "r²SCAN relaxation in a fixed cell, 7 runs (9 k-points): from 46 s (63 atoms, spin-polarised, 4 steps) to 2.0 min (63 atoms, 6 steps) on 16 vCPUs, summing to 8.8 min.", "r²SCAN single point, 14 runs (63 atoms): from 48 s (9 k-points) to 3.2 min (9 k-points, spin-polarised) on 16 vCPUs (Intel Xeon), summing to 23 min.", "r²SCAN single point, 2 runs (8 atoms): 9 s (72 k-points) and 12 s (128 k-points) on 4 vCPUs (Intel Xeon).", "Together these used 8.7 vCPU-hours.", "Its runs, timed or not, include those on the perfect crystal, but not any shared ones behind its element's energy."]}}